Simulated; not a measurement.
{"formula": "KF", "space_group": "Fm-3m", "property": "sound speeds, the Debye temperature, and rough estimates of the thermal conductivity", "method": {"name": "Christoffel's equation for sound, starting from the crystal as relaxed in r²SCAN+D4", "program": "dft", "run_in": "r²SCAN+D4", "by_quantity": ["Debye temperature, longitudinal speed of sound, transverse speed of sound: r²SCAN+D4, from the elastic constants"], "in_general": "The elastic constants, from strained cells in the ground state's own method, give the speeds and the Debye temperature. Cahill's model gives the conductivity of a glass, and Slack's formula a rough one for the crystal, with no scattering calculated and the anharmonicity guessed from Poisson's ratio. In our test on 51 measured crystals, with r²SCAN's elastic constants, Slack's was typically off by a factor of 2.6, either way. The ground state's own program gives the stresses. Our own scripts fit the elastic constants to them, and apply the published formulas."}, "structure": {"cell": {"a": 5.306}, "sites": [["K", "4a", 0, 0, 0], ["F", "4b", 0.5, 0.5, 0.5]], "relaxed_in": "r²SCAN+D4", "starting_structure": "a measured one from the Crystallography Open Database"}, "values": {"longitudinal_sound_speed_of_a_polycrystal_in_km/s": 4.85, "shear_sound_speed_of_a_polycrystal_in_km/s": 2.67, "Debye_mean_of_the_sound_speeds_in_km/s": 2.9, "highest_sound_speed_in_any_direction_in_km/s": 5.56, "lowest_sound_speed_in_any_direction_in_km/s": 2.18, "acoustic_impedance_of_a_polycrystal_in_MRayl": 12.5, "Debye_temperature_from_the_elastic_constants_in_K": 326, "least_lattice_thermal_conductivity_at_300_K_by_Cahill's_model_in_W/(m_K)": 0.74, "lattice_thermal_conductivity_at_300_K_by_Slack's_formula_in_W/(m_K)": 6.3}, "notes_on_the_results": {"notes": ["Sound, from the elastic constants by the DFT code's r²SCAN+D4: in a polycrystal 4.85 km/s lengthwise and 2.67 in shear, from a bulk modulus of 36.1 GPa, a shear modulus of 18.4 GPa and a density of 2.58 g/cm³. Its acoustic impedance is 12.5 MRayl.", "The three waves' speeds in km/s are 5.56, 2.18 and 2.18 along a. Over all directions they range from 2.18 to 5.56.", "Debye temperature: 326 K, from a mean speed of 2.90 km/s, which is over the single crystal's directions and weights the slowest waves most.", "Cahill's model gives 0.74 W/(m K) at 300 K for the conductivity that its lattice would have as a glass, which is roughly the least that it could have.", "Slack's formula gives 6.3 W/(m K) at 300 K, for 2 atoms in the primitive cell and a Grüneisen parameter of 1.67, which is only guessed from Poisson's ratio, 0.28. No scattering of phonons was calculated.", "A scan of these strained cells with the program dftd4 found no sharp step in D4."]}, "run_times": {"this_calculation": ["r²SCAN+D4 relaxation in a fixed cell for the elastic constants, 3 runs (2 atoms, 8×8×8 k-mesh, 1 step): 2 s each on 4 vCPUs, summing to 6 s.", "dftd4, D4 dispersion coefficients under strain (2 atoms): 1 s on 4 vCPUs (AMD EPYC).", "Together these used 28 vCPU-seconds."]}}